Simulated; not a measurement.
{"formula": "Sr2CoTaO6", "space_group": "C2/m", "property": "relaxed structure and formation energy", "method": {"name": "r²SCAN+U (U = 2.3 eV on Co)", "program": "dft", "known_error": "On oxides and halides with a U in our tests, it missed measured formation enthalpies by 0.03 eV per atom and volumes by 1% on average. Its competing phases and elements may have used any of our builds. Put on one zero, their energies agreed within 0.13 meV per atom in nine of ten, but about one magnetic run in fifty ended in another state."}, "notes": ["The values with spin–orbit coupling rest on a further run, with no atom moved. All the others leave it out.", "The hull is built from a list of measured and predicted phases of these elements, in the same method. Most of those were relaxed by a learned potential and then loosely by DFT, which in a few left the potential's cell as it was.", "The energies of the metals with a U, and of O₂, F₂ and Cl₂, each have a shift that is fitted to measured formation enthalpies.", "A label such as O1 counts that element's sites, in the structure's order.", "The formation energy is relative to fcc Sr (ferromagnetic in r²SCAN, unlike the real metal; the moments lower that metal by about 8 meV per Sr atom), Co's fitted energy, bcc Ta and O₂'s fitted energy.", "In a compound of low-spin Fe, Co or Ni without moments, the gap in r²SCAN+U can be too wide as well as too narrow."], "values": {"formation_energy_eV_per_atom": -2.87, "energy_above_hull_meV_per_atom": 0, "band_gap_eV": 2.59, "gap_is_direct": true, "least_direct_gap_eV": 2.59, "density_g_per_cm3": 7.23, "volume_Å3_per_atom": 11.74, "magnetic_order": "none", "formation_energy_with_spin_orbit_eV_per_atom": -2.869, "band_gap_with_spin_orbit_eV": 2.57, "least_direct_gap_with_spin_orbit_eV": 2.57, "dimensions_of_bonding": 3, "is_polar": false, "nearest_neighbours_Å": {"Co–O": 1.92, "Ta–O": 1.97, "Sr–O": 2.73}, "neighbours": {"Sr": "12 O at 2.73 to 2.76 Å [SrO₁₂ cuboctahedron]", "Co": "6 O at 1.92 Å [CoO₆ octahedron]", "Ta": "6 O at 1.97 Å [TaO₆ octahedron]", "O1": "1 Co at 1.92 Å, 1 Ta at 1.97 Å (Co–O–Ta 179°) and 4 Sr (1 at 2.73, 2 at 2.75 and 1 at 2.76 Å)", "O2": "1 Co at 1.92 Å, 1 Ta at 1.97 Å (Co–O–Ta 179°) and 4 Sr (2 at 2.74 and 2 at 2.76 Å)"}, "shortest_distances_of_other_pairs_Å": {"Sr–Co": 3.37, "Sr–Ta": 3.37, "Sr–Sr": 3.89, "Co–Ta": 3.89}, "lowest_mixture_of_other_formulas": [{"formula": "Sr5Ta4O15", "space_group": "P-3c1", "share_of_atoms": 0.533, "formation_energy_eV_per_atom": -3.421, "structure_is_from": "the Materials Project"}, {"formula": "SrCo2O4", "space_group": "Pmmn", "share_of_atoms": 0.311, "formation_energy_eV_per_atom": -1.83, "structure_is_by_analogy": true}, {"formula": "Sr4CoTaO8", "space_group": "Cmmm", "share_of_atoms": 0.156, "formation_energy_eV_per_atom": -2.949, "structure_is_by_analogy": true}], "energy_above_that_mixture_meV_per_atom": -17}, "structure": {"cell": {"a": 9.52, "b": 5.497, "c": 5.496, "beta": 125.26}, "sites": [["Sr", "4i", 0.25, 0, 0.75], ["Co", "2a", 0, 0, 0], ["Ta", "2d", 0, 0.5, 0.5], ["O", "4i", 0.2464, 0, 0.2436], ["O", "8j", 0.0014, 0.2464, 0.2479]], "relaxed_in": "r²SCAN+U (U = 2.3 eV on Co)", "before_relaxation": {"source": "a calculated one from the Alexandria database", "space_group": "C2", "cell": {"a": 9.722, "b": 5.579, "c": 18.566, "beta": 99.83}, "sites": [["Sr", "4c", 0.0588, 0, 0.1845], ["Sr", "4c", 0.0646, 0.4939, 0.6916], ["Sr", "4c", 0.1873, 0.5015, 0.0606], ["Sr", "4c", 0.1885, 0.9795, 0.5642], ["Co", "4c", 0.1252, 0.988, 0.3737], ["Co", "4c", 0.1263, 0.4997, 0.8764], ["Ta", "2a", 0, 0.0009, 0], ["Ta", "2b", 0, 0.4801, 0.5], ["Ta", "4c", 0.2465, 0.4968, 0.2463], ["O", "4c", 0.0641, 0.4992, 0.1764], ["O", "4c", 0.0744, 0.7488, 0.9408], ["O", "4c", 0.0747, 0.2534, 0.9411], ["O", "4c", 0.0802, 0.0023, 0.6811], ["O", "4c", 0.08, 0.7184, 0.4421], ["O", "4c", 0.0825, 0.2143, 0.4441], ["O", "4c", 0.1655, 0.7564, 0.3035], ["O", "4c", 0.1696, 0.2563, 0.3062], ["O", "4c", 0.1722, 0.4713, 0.5745], ["O", "4c", 0.1782, 0.253, 0.8121], ["O", "4c", 0.1779, 0.7452, 0.8113], ["O", "4c", 0.1817, 0.0009, 0.0693]]}}, "notes_on_the_results": {"notes": ["DFT reaches this structure both by itself and after a learned potential has taken the relaxation's first steps. No distortion of lower symmetry was looked for, except any that an order of spins or orbitals brings, so the crystal may be unstable against one.", "The crystal's structure is within 0.1 Å of space group Fm-3m.", "The crystal's relaxation began in space group C2 with 40 atoms in the primitive cell, and ended within 0.03 Å of the higher symmetry of space group C2/m.", "Through its 12 O, Sr shares faces with 6 Sr, 4 Co and 4 Ta, and corners with 12 Sr. Through its 6 O, Co shares faces with 8 Sr, and corners with 6 Ta. Through its 6 O, Ta shares faces with 8 Sr, and corners with 6 Co.", "No other structure of this formula was found to lie lower.", "This is the lowest state found from six collinear starts. With the two compared states relaxed and with the full k-points, this state lies 177 meV per Co below parallel spins. Of the final runs with clear moments, the lowest is antiferromagnetic, with moments of up to 3.0 μB, and lies 144 meV per Co above the ground state.", "Occupations of the d shells' natural orbitals, out of 1 for each spin, with U = 2.3 eV on Co: Co, 0.99 × 3, 0.31 × 2 in both spins.", "A run that starts from free atoms' orbitals, with high parallel spins, ends instead in another insulating state with moments of 3.0 μB. That lies 50 meV per atom above the lowest state that a search of the orbitals finds, with both on a starting guess that a learned potential had relaxed and DFT hadn't.", "The band gap is direct, at the zone-boundary point k = (0.5, 0.5, −0.5). The conduction bands are as low at Γ, to within 0.01 eV. Here k is in the reciprocal axes of the conventional cell."]}, "run_times": {"relaxation_and_ground_state": ["The learned potential PET-OMat, first guess at the structure, which DFT may not use (40 atoms): 18 s on 4 vCPUs (AMD EPYC).", "r²SCAN+U single point, 13 runs (spin-polarised): from 17 s (40 atoms, 16 k-points) to 3.9 min (80 atoms, 40 k-points) on 16 vCPUs, summing to 15 min.", "r²SCAN+U single point, 3 runs: from 5 s (10 atoms, 48 k-points) to 41 s (40 atoms, 16 k-points, light settings) on 4 vCPUs (Intel Xeon), summing to 63 s.", "r²SCAN+U search for the lowest filling of the orbitals, 3 runs (40 atoms, 9 k-points, spin-polarised, light settings): 26 to 44 min each on 4 vCPUs, summing to 1.8 h.", "r²SCAN+U relaxation, 6 runs: from 31 s (40 atoms, 12 k-points, spin-polarised, 6 steps) to 2.3 min (40 atoms, 25 k-points, spin-polarised, 8 steps) on 16 vCPUs, summing to 7.1 min.", "r²SCAN+U single point with band energies (10 atoms, 300 k-points, bands at 145 k-points): 8 s on 16 vCPUs (AMD EPYC).", "r²SCAN+U single point with band energies (10 atoms, 300 k-points, bands at 21 k-points): 31 s on 4 vCPUs (Intel Xeon).", "r²SCAN+U+SOC single point with band energies (10 atoms, 48 k-points, bands at 11 k-points): 15 s on 4 vCPUs (Intel Xeon).", "Together these used 13 vCPU-hours."]}}